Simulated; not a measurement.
{"formula": "Y8BiSb5", "space_group": "I-4", "property": "electric field gradients and quadrupole couplings", "method": {"name": "r²SCAN+rVV10", "program": "dft", "known_error": "In our tests on 74 crystals, none a known magnet or with a U, 83 quadrupole couplings lay typically 10% from the measured ones, but small ones can be far off, and in four salts with nearly degenerate d orbitals Fe's Mössbauer splittings were mostly 1.6 to 3 times too large."}, "notes": ["The gradients are for atoms at rest. Vzz is the tensor's principal value of largest size. A coupling is the size of eQVzz/h, for the isotope's tabulated quadrupole moment Q (Stone, IAEA, INDC(NDS)-0833, 2021, and for Bi arXiv:2503.19488). A site's number counts its element's sites in the structure's order. The gradients are calculated with harder PAW data than usual, which can change the gradients at elements other than Bi by about a tenth.", "Spin–orbit coupling is left out, which can move the gradients at and beside Bi and Sb. In our tests it moved some heavy elements' by next to nothing, and Bi's in Bi₂Se₃ by over half.", "The gradients are those of the magnetic state, whose order, uneven filling of the orbitals or slight distortion can give a site a gradient or an asymmetry that the structure's symmetry forbids. Where it makes a site's atoms differ, the largest is given. An NQR line leaves out the hyperfine field of that order, which would split it."], "caution": "Some of these results are doubtful; see the notes after them.", "structure": {"cell": {"a": 9.224, "c": 9.208}, "sites": [["Y", "8g", 0.0726, 0.3259, 0.947], ["Y", "8g", 0.0731, 0.1786, 0.305], ["Bi", "2a", 0, 0, 0], ["Sb", "2c", 0, 0.5, 0.25], ["Sb", "8g", 0.1259, 0.2494, 0.6261]], "relaxed_in": "r²SCAN+rVV10", "starting_structure": "a calculated one from the Alexandria database"}, "values": {"sites": {"Y1": {"Vzz_1e21_V_per_m2": 0.38, "asymmetry": 0.79}, "Y2": {"Vzz_1e21_V_per_m2": 0.2, "asymmetry": 0.9}, "Bi": {"Vzz_1e21_V_per_m2": 17.3, "asymmetry": 0.0, "Vzz_axis": "along c", "isotope": "209Bi", "quadrupole_coupling_size_MHz": 176, "highest_NQR_line_MHz": 29.4}, "Sb1": {"Vzz_1e21_V_per_m2": 8.11, "asymmetry": 0.0, "isotope": "121Sb", "quadrupole_coupling_size_MHz": 106, "highest_NQR_line_MHz": 31.9}, "Sb2": {"Vzz_1e21_V_per_m2": 8.26, "asymmetry": 0.09, "isotope": "121Sb", "quadrupole_coupling_size_MHz": 108, "highest_NQR_line_MHz": 32.5}}}, "ground_state": {"method": "r²SCAN+rVV10", "program": "dft", "energy_above_hull_meV_per_atom": 38, "magnetic_order": "ferromagnetic"}, "notes_on_the_results": {"notes": ["By Löwdin's projections, Bi's p orbital along the axis of Vzz holds 1.27 electrons, and the two across it 1.31 each on average. These counts move charge from anions to cations, so they compare only between sites with like neighbours, and to about 0.03 electron. In our tests an imbalance of under 0.2 electron followed the gradient poorly.", "At Y1, Y2, Sb1 and Sb2, a coarser mesh of k-points may change the gradient by up to a quarter, or by 0.04 × 10²¹ V/m² where it is small.", "Where the asymmetry is near 1, Vzz's sign and axis say little.", "The remaining notes are on the crystal's structure and ground state.", "DFT often gives a metal weak moments that the real one lacks, so this one's may not be real."]}, "run_times": {"this_property": ["r²SCAN+rVV10 single point with electric field gradients, 2 runs (14 atoms, spin-polarised, 800 eV cutoff): 5.5 min (256 k-points) and 9.5 min (500 k-points) on 16 vCPUs (AMD EPYC).", "r²SCAN+rVV10 single point (14 atoms, 256 k-points, spin-polarised): 1.8 min on 16 vCPUs (AMD EPYC).", "Together these used 4.5 vCPU-hours."]}}